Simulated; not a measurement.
{"material": "amorphous SiO₂/largely crystalline HfO₂ with an oxide layer of 75% Nb and 25% Ca", "family": "dipole layers between amorphous silica and largely crystalline hafnia", "design": {"dopant": "Ca", "codopant": "Nb", "share": 75}, "added_cations_1e14_per_cm2": {"Ca": 1.81, "Nb": 5.44}, "method": "Learned potentials made this structure. NEP89 quenched the two films, and PET-MAD relaxed them, and then, with every mass set to 25 u, melted the middle of the stack at 5000 K, held it at 3200 K for 4.5 ps, cooled it to 1400 K in 9 ps and then to 100 K, and relaxed it. r²SCAN at 500 eV (PAW, Γ point, dipole correction) then relaxed it for up to 12 steps, towards 0.12 eV/Å. Atoms tagged 0 stayed where the potentials put them, and those tagged 2 moved as one body. The undoped stacks' and crystalline oxides' values were calculated beforehand in the DFT code, with the same PAW files. A threshold shift is the vacuum step of a blank, which is the same stack with a layer of HfO₂, less this stack's.", "check_against_measurements": "This method missed its check: for six elements, differences between mean shifts were 0.32 V off, where 0.25 was allowed and predicting no change gives 0.44. That supports a large change's direction, and not its size. The other quantities are unchecked. No measured shift was compared for Ca. No measured shift was compared for Nb.", "limits": "There is no silicon channel, gate metal or fixed charge, and the layer was put at the interface by hand. The potentials have no explicit long-range electrostatics. PET-MAD's energies favour large dipoles more than r²SCAN's do, so it probably exaggerates differences between layers. The slab's free faces can set its gap. The melt's height is fixed by an assumed volume for each oxide, which the added thickness mostly repeats.", "note": "This is one small glass. Its step scatters from glass to glass by 0.6 to 1.2 V, depending on the layer, so only the mean of many is a prediction. A state's shares are as the DFT code divides it among the atoms, and another division would give other shares.", "zero_of_the_shifts": "The blank only adds HfO₂ to HfO₂, which should shift nothing, yet its vacuum step lies 0.26 ± 0.05 V from that of the stack with no layer, for an unknown cause. So the zero of these shifts is unsure by about that much, and those from the blank were mostly more negative than the measured ones.", "threshold_shift_of_all_cells_V": {"mean": -0.289, "standard_error": 0.073, "cells": 126, "mean_from_the_stack_with_no_layer": -0.029}, "r2SCAN": {"vacuum_step_hafnia_less_silica_eV": -1.907, "slab_gap_eV": 2.759, "highest_filled_state_shares": {"O": 0.95, "Si": 0.04, "Hf": 0.0, "Nb": 0.0, "Ca": 0.02}, "lowest_empty_state_shares": {"O": 0.34, "Si": 0.0, "Hf": 0.06, "Nb": 0.59, "Ca": 0.01}, "threshold_shift_V": 0.762, "largest_force_left_eV_per_angstrom": 0.283, "dopants": {"Ca": {"effective_coordination_number": 3.59, "oxygen_bond_angstrom": 2.247, "share_of_its_oxygens_on_Si": 0.43, "share_of_its_oxygens_on_Hf": 0.43}, "Nb": {"effective_coordination_number": 4.7, "oxygen_bond_angstrom": 1.915, "share_of_its_oxygens_on_Si": 0.15, "share_of_its_oxygens_on_Hf": 0.69}}, "Si_O_Si_bridges": 45, "oxygens_on_one_Si": 6, "O_O_bonds": 0}, "structure_from_the_learned_potentials": {"cell_angstrom": [10.5, 10.5, 29.0], "elements": "O O O O O O O O O Si O O Si Si O Si Si Si O O O O O O O Si O O O O O Si O O O O O O O O O O Si Si Si O Si O O O Si O O O Si Si O O Si Si Si O Si O Si Si O O Si O Si Si O Hf O O Hf Hf Hf O O Hf Hf O O O O Hf O O O O Hf Hf Hf Hf Hf O O O O Hf Hf O O O Hf O Hf O O O Hf Hf O O Hf O O Hf O Hf O O O Hf Hf O O O O O O Hf O O O O O O O O O O O O O O O Nb O Nb O Ca Nb O Nb O O O O O O Nb Nb O Ca O O", "tags": "0110111011010100010100100010011100100001110011011111110100010000010011112111221212211112112211111122211222221222112122222212122111112212221211111111111111111111111111111", "positions_angstrom": [[2.528, 2.356, 7.553], [2.351, 7.922, 10.69], [7.942, 9.838, 10.126], [9.384, 2.866, 5.28], [0.3, 1.53, 12.374], [10.021, 3.723, 11.271], [4.882, 7.85, 17.882], [5.701, 1.542, 7.938], [4.187, 2.301, 10.303], [2.625, 8.53, 9.261], [9.777, 0.232, 5.55], [9.452, 6.211, 12.08], [1.121, 2.605, 8.327], [6.981, 2.918, 11.649], [4.651, 5.591, 5.01], [5.046, 5.304, 8.165], [5.757, 1.38, 6.325], [9.299, 10.396, 9.496], [10.267, 6.33, 7.366], [7.514, 4.468, 11.477], [6.161, 8.542, 7.668], [0.676, 4.146, 8.17], [2.325, 0.166, 11.478], [8.3, 8.687, 5.998], [2.06, 7.514, 8.151], [2.782, 2.344, 5.934], [9.293, 1.497, 9.963], [6.246, 7.569, 5.225], [6.214, 5.723, 7.133], [0.072, 9.961, 10.393], [2.028, 10.01, 8.845], [9.017, 4.987, 11.108], [2.756, 3.814, 5.246], [6.211, 10.37, 5.851], [6.759, 2.208, 10.215], [10.495, 1.789, 7.486], [9.468, 9.701, 8.004], [2.093, 6.323, 5.841], [4.251, 1.66, 5.712], [4.172, 9.006, 9.1], [1.316, 1.882, 9.767], [6.192, 8.129, 10.51], [6.706, 8.83, 6.171], [8.045, 3.649, 5.867], [1.856, 1.147, 12.668], [2.926, 2.345, 12.726], [3.29, 5.213, 5.829], [0.665, 7.926, 16.154], [8.239, 2.105, 12.312], [4.875, 6.56, 9.137], [1.464, 0.274, 10.115], [5.545, 4.008, 8.926], [4.624, 1.104, 14.688], [8.628, 6.91, 14.534], [1.117, 7.121, 6.88], [4.066, 3.094, 11.777], [1.428, 1.684, 5.286], [7.371, 4.934, 5.038], [9.78, 4.975, 8.132], [9.634, 2.154, 11.438], [6.162, 5.963, 5.527], [6.855, 2.518, 5.89], [9.676, 9.382, 6.434], [8.59, 4.231, 7.306], [10.389, 1.69, 5.854], [5.453, 8.082, 9.051], [3.717, 4.89, 7.359], [0.492, 8.458, 6.188], [7.104, 9.193, 11.327], [9.166, 5.423, 9.56], [5.465, 2.443, 9.281], [9.11, 7.428, 13.09], [3.552, 9.051, 23.99], [8.943, 1.067, 16.308], [0.161, 2.522, 19.143], [1.657, 7.998, 18.518], [1.803, 2.65, 23.559], [1.803, 7.899, 23.557], [6.888, 4.045, 18.613], [7.054, 6.61, 23.926], [5.103, 5.137, 18.315], [3.552, 5.235, 22.459], [5.303, 7.898, 23.558], [10.201, 2.511, 16.112], [6.221, 10.26, 12.172], [5.914, 6.482, 15.568], [6.919, 5.347, 20.324], [0.056, 10.486, 22.459], [9.268, 8.284, 18.968], [3.332, 2.678, 20.001], [0.05, 3.801, 23.983], [5.301, 9.366, 22.17], [1.63, 1.402, 19.853], [5.394, 1.356, 19.836], [5.303, 6.69, 19.72], [4.336, 7.859, 15.902], [8.874, 1.643, 19.748], [6.895, 7.916, 20.005], [0.054, 6.611, 23.926], [3.554, 1.361, 23.932], [1.803, 4.114, 22.168], [7.284, 9.258, 18.664], [3.539, 9.325, 18.627], [8.805, 9.369, 22.166], [1.805, 1.388, 21.978], [8.806, 6.64, 21.972], [8.803, 2.648, 23.552], [0.054, 9.053, 23.983], [0.177, 9.274, 17.871], [7.05, 3.799, 23.979], [5.299, 1.386, 21.972], [7.054, 1.359, 23.923], [8.783, 6.397, 19.664], [1.98, 6.598, 19.952], [5.303, 6.637, 21.974], [7.605, 8.546, 16.736], [5.301, 2.649, 23.553], [8.802, 4.118, 22.164], [8.808, 1.39, 21.97], [0.052, 5.234, 22.457], [1.805, 6.636, 21.974], [7.053, 10.483, 22.457], [10.488, 0.264, 20.366], [3.553, 3.802, 23.985], [8.885, 4.366, 19.018], [7.052, 5.235, 22.457], [3.553, 10.484, 22.463], [0.13, 5.856, 20.377], [1.753, 0.11, 18.294], [5.422, 10.325, 18.457], [3.6, 5.368, 20.345], [3.557, 0.179, 20.25], [1.806, 9.363, 22.166], [8.804, 7.901, 23.554], [7.21, 0.192, 20.226], [3.552, 6.61, 23.929], [0.053, 1.36, 23.929], [5.3, 4.116, 22.163], [3.649, 7.914, 20.099], [7.053, 9.051, 23.983], [7.066, 2.654, 20.097], [3.745, 4.63, 11.704], [8.94, 0.14, 18.166], [3.21, 9.429, 16.511], [10.078, 6.033, 17.75], [8.173, 2.476, 17.69], [1.794, 0.317, 14.084], [3.034, 6.365, 16.025], [10.472, 8.346, 13.397], [1.331, 6.141, 16.786], [5.28, 2.692, 18.317], [1.224, 8.988, 14.607], [8.217, 4.691, 16.263], [2.772, 1.185, 16.014], [7.576, 6.737, 16.176], [5.513, 8.963, 14.637], [5.974, 0.138, 14.075], [10.483, 10.225, 16.033], [2.788, 2.987, 17.276], [5.586, 2.828, 12.474], [7.532, 0.711, 14.979], [2.118, 5.286, 18.364], [7.364, 6.238, 18.046], [3.611, 3.882, 18.59], [9.653, 4.047, 17.183], [0.651, 4.744, 15.89], [3.404, 6.72, 12.032], [8.04, 8.419, 12.403], [2.728, 8.098, 14.127]]}, "structure_after_r2SCAN": {"cell_angstrom": [10.5, 10.5, 29.0], "elements": "O O O O O O O O O Si O O Si Si O Si Si Si O O O O O O O Si O O O O O Si O O O O O O O O O O Si Si Si O Si O O O Si O O O Si Si O O Si Si Si O Si O Si Si O O Si O Si Si O Hf O O Hf Hf Hf O O Hf Hf O O O O Hf O O O O Hf Hf Hf Hf Hf O O O O Hf Hf O O O Hf O Hf O O O Hf Hf O O Hf O O Hf O Hf O O O Hf Hf O O O O O O Hf O O O O O O O O O O O O O O O Nb O Nb O Ca Nb O Nb O O O O O O Nb Nb O Ca O O", "tags": "0110111011010100010100100010011100100001110011011111110100010000010011112111221212211112112211111122211222221222112122222212122111112212221211111111111111111111111111111", "positions_angstrom": [[2.528, 2.356, 7.553], [2.393, 7.942, 10.67], [7.895, 9.852, 9.98], [9.384, 2.866, 5.28], [0.343, 1.509, 12.412], [10.047, 3.708, 11.277], [4.965, 7.182, 17.525], [5.701, 1.542, 7.938], [4.225, 2.221, 10.316], [2.611, 8.552, 9.241], [9.777, 0.232, 5.55], [9.535, 6.248, 11.917], [1.121, 2.605, 8.327], [7.007, 2.925, 11.668], [4.651, 5.591, 5.01], [5.046, 5.304, 8.165], [5.757, 1.38, 6.325], [9.305, 10.411, 9.478], [10.267, 6.33, 7.366], [7.546, 4.477, 11.514], [6.161, 8.542, 7.668], [0.676, 4.146, 8.17], [2.339, 0.153, 11.439], [8.3, 8.687, 5.998], [2.06, 7.514, 8.151], [2.782, 2.344, 5.934], [9.299, 1.492, 9.996], [6.246, 7.569, 5.225], [6.214, 5.723, 7.133], [0.058, 9.961, 10.398], [1.991, 10.017, 8.825], [9.043, 4.963, 11.084], [2.756, 3.814, 5.246], [6.211, 10.37, 5.851], [6.793, 2.25, 10.213], [10.495, 1.789, 7.486], [9.468, 9.701, 8.004], [2.093, 6.323, 5.841], [4.251, 1.66, 5.712], [4.155, 9.03, 9.035], [1.31, 1.89, 9.769], [6.156, 8.114, 10.479], [6.706, 8.83, 6.171], [8.045, 3.649, 5.867], [1.9, 1.067, 12.691], [2.999, 2.244, 12.772], [3.29, 5.213, 5.829], [0.944, 7.426, 15.83], [8.264, 2.104, 12.33], [4.843, 6.56, 9.146], [1.45, 0.281, 10.106], [5.517, 4.011, 8.947], [4.907, 0.795, 14.76], [8.736, 6.949, 14.295], [1.117, 7.121, 6.88], [4.089, 3.019, 11.783], [1.428, 1.684, 5.286], [7.371, 4.934, 5.038], [9.78, 4.975, 8.132], [9.67, 2.14, 11.472], [6.162, 5.963, 5.527], [6.855, 2.518, 5.89], [9.676, 9.382, 6.434], [8.59, 4.231, 7.306], [10.389, 1.69, 5.854], [5.42, 8.092, 9.017], [3.717, 4.89, 7.359], [0.492, 8.458, 6.188], [7.116, 9.202, 11.202], [9.124, 5.383, 9.534], [5.482, 2.435, 9.29], [9.232, 7.494, 12.879], [3.815, 8.298, 23.658], [9.14, 0.623, 16.012], [0.348, 2.006, 19.618], [1.81, 7.501, 18.321], [2.066, 1.897, 23.228], [2.066, 7.146, 23.226], [7.062, 3.377, 18.142], [7.318, 5.857, 23.595], [5.281, 4.479, 17.98], [3.815, 4.482, 22.128], [5.566, 7.145, 23.227], [10.509, 2.027, 15.902], [6.224, 10.27, 12.034], [6.024, 6.039, 15.098], [7.209, 4.654, 19.92], [0.319, 9.733, 22.127], [9.429, 7.691, 18.612], [3.81, 2.052, 20.004], [0.314, 3.048, 23.652], [5.565, 8.613, 21.838], [2.006, 0.932, 19.546], [5.598, 0.703, 19.537], [5.528, 6.044, 19.339], [4.466, 7.39, 15.514], [9.16, 1.021, 19.646], [7.11, 7.208, 19.583], [0.317, 5.858, 23.594], [3.817, 0.608, 23.6], [2.066, 3.362, 21.836], [7.519, 8.698, 18.401], [3.74, 8.679, 18.339], [9.068, 8.616, 21.834], [2.068, 0.635, 21.646], [9.069, 5.887, 21.64], [9.066, 1.895, 23.221], [0.317, 8.3, 23.652], [0.385, 8.918, 17.898], [7.313, 3.046, 23.648], [5.563, 0.634, 21.64], [7.317, 0.606, 23.591], [9.017, 5.702, 19.206], [2.16, 5.975, 19.591], [5.566, 5.884, 21.643], [7.587, 8.059, 16.503], [5.564, 1.896, 23.222], [9.065, 3.365, 21.833], [9.072, 0.637, 21.638], [0.315, 4.481, 22.126], [2.068, 5.884, 21.643], [7.316, 9.73, 22.126], [10.804, -0.563, 19.861], [3.816, 3.049, 23.654], [9.115, 3.668, 18.411], [7.315, 4.482, 22.126], [3.816, 9.731, 22.132], [0.343, 5.179, 20.006], [2.103, -0.403, 18.038], [5.642, 9.694, 18.186], [3.782, 4.656, 20.019], [3.811, -0.491, 19.972], [2.069, 8.61, 21.834], [9.067, 7.148, 23.223], [7.407, -0.487, 20.024], [3.816, 5.857, 23.598], [0.316, 0.607, 23.598], [5.564, 3.363, 21.832], [3.883, 7.213, 19.804], [7.316, 8.298, 23.651], [7.332, 1.947, 19.564], [3.731, 4.541, 11.65], [9.008, -0.188, 17.915], [3.409, 8.942, 16.253], [10.334, 5.463, 17.374], [8.061, 2.253, 16.704], [1.906, 0.128, 14.042], [3.222, 5.838, 15.512], [10.608, 8.344, 13.193], [1.583, 5.642, 16.368], [5.324, 2.042, 17.977], [1.423, 8.701, 14.465], [8.587, 4.51, 15.327], [2.984, 0.756, 15.99], [7.662, 6.315, 15.747], [5.59, 8.562, 14.268], [6.123, -0.216, 13.957], [10.728, 9.76, 16.011], [2.536, 2.16, 17.765], [5.611, 2.835, 12.476], [7.84, 0.073, 14.66], [2.476, 4.799, 17.948], [7.594, 5.514, 17.55], [3.82, 3.265, 18.528], [9.72, 3.697, 16.49], [0.895, 4.303, 15.393], [3.728, 6.666, 11.699], [8.123, 8.473, 12.236], [2.901, 7.836, 13.859]]}, "run_times": ["melt and quench of 2 cells with the learned potential PET-MAD, 64 runs (169 atoms): 3,051 to 6,367 s each on 4 vCPUs (AMD EPYC).", "r²SCAN relaxation, 128 runs (169 atoms): 98 to 828 s each on 16 vCPUs (AMD EPYC, Intel Xeon).", "HSE06 single point, 3 runs (169 atoms): 492 to 898 s each on 16 vCPUs (AMD EPYC, Intel Xeon)."]}